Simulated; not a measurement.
{"formula": "SrSi", "space_group": "Cmcm", "property": "surface energy and work function", "of": {"face": "(1 1 0)", "termination": "Sr, with Si at 1.32 Å beneath it as cut"}, "method": {"name": "r²SCAN on a slab", "program": "dft", "known_error": "In our r²SCAN tests, work functions were 0.2 eV too low on average and up to 0.7 (37 faces of 16 crystals), and five elements' mean surface energies within 21% of measurement; compounds' are untested."}, "notes": ["The surface stress is rough: in our test on one face of a metal, it went from 0.8 to 1.9 N/m with the mesh and the thickness.", "The cut breaks 24.1 Sr–Si (3.26 to 3.33 Å) and 16.0 Sr–Sr (3.73 to 4.04 Å) bonds per nm², for the two new faces together.", "The slab is bare and stoichiometric. A learned potential (PET-OMat) chose its cut and starting positions, from which r²SCAN relaxed it. A reconstruction may have been missed, and no other thickness was tried."], "caution": "Some of these results are doubtful; see the notes after them.", "values": {"surface_energy_J_per_m2": 0.98, "work_function_eV": 2.33, "tensile_surface_stress_averaged_over_directions_N_per_m": 1.1, "outer_atoms_move_out_from_slab_middle_A": {"Sr": 0.0}}, "structure": {"cell": {"a": 4.825, "b": 11.321, "c": 4.054}, "sites": [["Sr", "4c", 0, 0.1385, 0.25], ["Si", "4c", 0, 0.4363, 0.25]], "relaxed_in": "r²SCAN", "starting_structure": "a measured one from the Crystallography Open Database", "slab": {"atoms": 16, "thickness_A": 17.8, "surface_cell": {"a": 4.05, "b": 6.15, "gamma": 90.0}}}, "ground_state": {"method": "r²SCAN", "program": "dft", "energy_above_hull_meV_per_atom": 0, "magnetic_order": "none"}, "notes_on_the_results": {"notes": ["Those differ slightly, which adds to the error of any difference between the runs, and can by itself fail a check."]}, "run_times": {"this_property": ["The learned potential PET-OMat, first guess at the structure, which DFT may not use (4 atoms): 8 s on 4 vCPUs (Intel Xeon).", "The learned potential PET-OMat, screening and relaxations of candidate slabs, 3 runs (at most 112 atoms): from 34 s (1 face) to 56 s (12 faces) on 16 vCPUs (AMD EPYC), summing to 2.1 min.", "r²SCAN relaxation in a fixed cell, 4 runs (cell with vacuum, 4 steps): from 13 s (12 atoms, 72 k-points) to 59 s (32 atoms, 24 k-points) on 16 vCPUs (AMD EPYC), summing to 1.7 min.", "r²SCAN single point, 4 runs: from 12 s (12 atoms, 168 k-points, cell with vacuum) to 60 s (32 atoms, 54 k-points, cell with vacuum) on 16 vCPUs (AMD EPYC), summing to 1.7 min.", "r²SCAN single point, 3 runs (4 atoms): from 21 s (2,304 k-points) to 29 s (1,890 k-points) on 4 vCPUs (AMD EPYC), summing to 73 s.", "r²SCAN single point (16 atoms, 126 k-points, cell with vacuum): 21 s on 16 vCPUs (AMD EPYC).", "Together these used 98 vCPU-minutes.", "These runs were for 4 cuts of its faces together."]}}